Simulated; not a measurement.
{"material": "amorphous SiO₂/largely crystalline HfO₂ with an oxide layer of 75% Rb and 25% Nb", "family": "dipole layers between amorphous silica and largely crystalline hafnia", "design": {"dopant": "Nb", "codopant": "Rb", "share": 75}, "added_cations_1e14_per_cm2": {"Nb": 1.81, "Rb": 5.44}, "method": "Learned potentials made this structure. NEP89 quenched the two films, and PET-MAD relaxed them, and then, with every mass set to 25 u, melted the middle of the stack at 5000 K, held it at 3200 K for 4.5 ps, cooled it to 1400 K in 9 ps and then to 100 K, and relaxed it. r²SCAN at 500 eV (PAW, Γ point, dipole correction) then relaxed it for up to 12 steps, towards 0.12 eV/Å. Atoms tagged 0 stayed where the potentials put them, and those tagged 2 moved as one body. The undoped stacks' and crystalline oxides' values were calculated beforehand in the DFT code, with the same PAW files. A threshold shift is the vacuum step of a blank, which is the same stack with a layer of HfO₂, less this stack's.", "check_against_measurements": "This method missed its check: for six elements, differences between mean shifts were 0.32 V off, where 0.25 was allowed and predicting no change gives 0.44. That supports a large change's direction, and not its size. The other quantities are unchecked. No measured shift was compared for Nb. No measured shift was compared for Rb.", "limits": "There is no silicon channel, gate metal or fixed charge, and the layer was put at the interface by hand. The potentials have no explicit long-range electrostatics. PET-MAD's energies favour large dipoles more than r²SCAN's do, so it probably exaggerates differences between layers. The slab's free faces can set its gap. The melt's height is fixed by an assumed volume for each oxide, which the added thickness mostly repeats.", "note": "This is one small glass. Its step scatters from glass to glass by 0.6 to 1.2 V, depending on the layer, so only the mean of many is a prediction. A state's shares are as the DFT code divides it among the atoms, and another division would give other shares.", "zero_of_the_shifts": "The blank only adds HfO₂ to HfO₂, which should shift nothing, yet its vacuum step lies 0.26 ± 0.05 V from that of the stack with no layer, for an unknown cause. So the zero of these shifts is unsure by about that much, and those from the blank were mostly more negative than the measured ones.", "threshold_shift_of_all_cells_V": {"mean": -1.664, "standard_error": 0.115, "cells": 126, "mean_from_the_stack_with_no_layer": -1.396}, "r2SCAN": {"vacuum_step_hafnia_less_silica_eV": 0.713, "slab_gap_eV": 3.323, "highest_filled_state_shares": {"Si": 0.0, "O": 0.95, "Hf": 0.05, "Nb": 0.0, "Rb": 0.0}, "lowest_empty_state_shares": {"Si": 0.3, "O": 0.65, "Hf": 0.0, "Nb": 0.0, "Rb": 0.04}, "threshold_shift_V": -2.735, "largest_force_left_eV_per_angstrom": 0.394, "dopants": {"Nb": {"effective_coordination_number": 3.86, "oxygen_bond_angstrom": 1.876, "share_of_its_oxygens_on_Si": 0.33, "share_of_its_oxygens_on_Hf": 0.44}, "Rb": {"effective_coordination_number": 5.85, "oxygen_bond_angstrom": 2.905, "share_of_its_oxygens_on_Si": 0.61, "share_of_its_oxygens_on_Hf": 0.36}}, "Si_O_Si_bridges": 46, "oxygens_on_one_Si": 5, "O_O_bonds": 0}, "structure_from_the_learned_potentials": {"cell_angstrom": [10.5, 10.5, 30.0], "elements": "Si O Si O Si O Si Si O O O Si O Si O O O Si O O O O Si O Si O O O O Si O O O O O O Si Si Si Si Si O O O O O Si O O O O O O O O O Si O O O Si Si O O O Si O Si O O Si Si O O Hf Hf O O Hf O Hf O O O O Hf Hf O Hf O Hf O O Hf O O O O O Hf O Hf O O O O Hf O O O O Hf O O Hf O O Hf Hf O O Hf O Hf Hf O Hf O O O Hf O O O Hf O O O O O O Hf Hf O Nb Rb Nb O Rb Rb Rb O O Rb O O Rb O O O", "tags": "0101000011111101111111011001100100101110100001111000001000010100110100101212211221211221122211122111212111112212111122111222121212212212221212221111111111111111", "positions_angstrom": [[3.743, 9.258, 7.517], [5.021, 4.29, 11.846], [0.996, 9.025, 6.675], [6.815, 2.777, 13.12], [5.669, 6.847, 7.683], [3.729, 0.395, 7.73], [1.188, 6.043, 6.356], [9.689, 3.949, 6.124], [8.183, 8.461, 12.121], [1.59, 8.295, 12.7], [5.568, 9.104, 14.847], [8.689, 1.126, 9.557], [1.146, 7.377, 10.304], [1.988, 4.362, 11.0], [6.398, 7.084, 9.108], [7.812, 6.602, 13.982], [4.102, 2.157, 13.097], [4.208, 4.8, 15.714], [0.581, 4.502, 10.055], [8.944, 10.184, 10.242], [5.166, 4.791, 17.023], [1.829, 3.011, 11.943], [3.985, 4.706, 6.477], [1.407, 3.089, 18.95], [2.482, 2.055, 13.138], [5.349, 4.508, 5.552], [6.988, 3.467, 7.385], [8.54, 2.226, 10.774], [2.181, 0.461, 12.827], [10.188, 5.199, 8.79], [9.614, 4.097, 7.752], [10.173, 10.139, 12.539], [8.946, 6.193, 9.075], [3.477, 3.138, 6.716], [2.001, 5.674, 12.004], [4.702, 2.614, 8.797], [5.248, 3.333, 13.132], [8.418, 6.9, 12.586], [5.084, 3.582, 10.216], [4.295, 1.884, 7.413], [7.193, 1.964, 11.756], [2.595, 9.152, 6.368], [4.532, 5.652, 7.728], [8.241, 4.316, 5.419], [0.747, 9.041, 8.286], [3.334, 4.141, 10.118], [1.023, 6.966, 11.884], [7.639, 6.12, 11.354], [10.047, 6.632, 12.382], [8.18, 1.117, 6.381], [0.695, 7.567, 6.009], [9.844, 1.242, 8.39], [0.072, 10.287, 6.187], [0.232, 5.026, 5.538], [1.57, 9.883, 10.609], [2.716, 5.594, 5.952], [6.854, 4.629, 6.234], [5.634, 1.477, 6.601], [7.288, 1.22, 8.792], [6.378, 4.591, 9.691], [9.772, 1.103, 6.739], [8.705, 9.921, 11.835], [5.046, 8.304, 7.18], [3.22, 8.6, 8.91], [5.87, 2.192, 10.859], [7.361, 5.911, 9.788], [6.85, 6.189, 6.744], [1.695, 8.673, 9.527], [0.929, 5.877, 7.967], [10.278, 2.436, 5.941], [1.237, 9.839, 12.217], [7.044, 1.832, 7.296], [6.952, 1.311, 20.818], [3.061, 3.064, 22.568], [5.487, 1.322, 19.442], [1.812, 6.556, 24.154], [5.915, 4.81, 24.578], [4.042, 8.446, 17.155], [2.79, 10.068, 20.457], [0.665, 4.807, 24.581], [1.812, 3.058, 24.154], [4.18, 1.322, 20.996], [8.31, 3.058, 22.569], [1.887, 2.279, 14.581], [9.411, 3.064, 18.923], [9.724, 8.306, 23.05], [7.062, 3.059, 24.155], [4.217, 8.393, 20.836], [2.752, 3.07, 20.47], [0.668, 8.307, 24.575], [4.474, 8.31, 23.05], [5.589, 10.06, 22.765], [4.217, 4.709, 20.871], [5.284, 4.587, 19.021], [4.104, 2.899, 18.949], [0.667, 1.309, 24.577], [8.309, 6.561, 22.568], [9.448, 1.302, 20.83], [1.494, 6.704, 18.85], [5.337, 8.493, 18.966], [3.108, 4.812, 24.527], [8.18, 6.58, 20.473], [0.338, 6.555, 22.765], [4.159, 10.256, 18.973], [4.257, 6.361, 15.133], [1.683, 8.309, 20.81], [8.063, 10.064, 20.361], [9.456, 8.356, 20.948], [0.34, 3.059, 22.764], [3.058, 10.058, 22.567], [9.441, 10.014, 18.897], [9.725, 4.806, 23.051], [1.714, 4.894, 20.628], [6.972, 5.028, 20.116], [0.248, 1.322, 19.114], [1.432, 9.97, 18.851], [8.359, 1.312, 24.526], [1.811, 10.057, 24.152], [0.278, 8.335, 19.375], [1.66, 1.283, 20.644], [4.478, 6.53, 19.09], [9.725, 1.309, 23.051], [5.916, 1.308, 24.58], [7.06, 6.559, 24.153], [8.09, 3.075, 20.375], [3.109, 8.309, 24.525], [2.908, 6.584, 20.412], [3.109, 1.31, 24.52], [9.452, 6.648, 18.94], [8.356, 4.81, 24.523], [4.474, 4.81, 23.051], [9.442, 4.801, 20.892], [8.36, 8.309, 24.527], [8.309, 10.06, 22.569], [0.267, 4.835, 19.123], [5.588, 3.059, 22.766], [3.059, 6.559, 22.568], [5.917, 8.311, 24.577], [6.634, 2.924, 18.861], [0.336, 10.058, 22.765], [6.96, 8.178, 20.279], [4.477, 1.309, 23.049], [7.063, 10.059, 24.156], [5.588, 6.561, 22.763], [0.81, 3.185, 16.05], [3.147, 0.405, 16.377], [5.3, 7.784, 16.002], [0.274, 4.725, 17.095], [1.828, 1.812, 9.319], [8.027, 5.003, 16.156], [8.374, 0.732, 15.768], [2.7, 4.33, 15.941], [6.535, 7.672, 17.411], [5.041, 7.156, 12.445], [7.569, 0.468, 12.337], [9.868, 3.235, 15.047], [1.534, 6.896, 15.955], [6.639, 10.231, 18.829], [0.484, 1.586, 17.019], [5.088, 4.027, 14.565]]}, "structure_after_r2SCAN": {"cell_angstrom": [10.5, 10.5, 30.0], "elements": "Si O Si O Si O Si Si O O O Si O Si O O O Si O O O O Si O Si O O O O Si O O O O O O Si Si Si Si Si O O O O O Si O O O O O O O O O Si O O O Si Si O O O Si O Si O O Si Si O O Hf Hf O O Hf O Hf O O O O Hf Hf O Hf O Hf O O Hf O O O O O Hf O Hf O O O O Hf O O O O Hf O O Hf O O Hf Hf O O Hf O Hf Hf O Hf O O O Hf O O O Hf O O O O O O Hf Hf O Nb Rb Nb O Rb Rb Rb O O Rb O O Rb O O O", "tags": "0101000011111101111111011001100100101110100001111000001000010100110100101212211221211221122211122111212111112212111122111222121212212212221212221111111111111111", "positions_angstrom": [[3.743, 9.258, 7.517], [5.048, 4.399, 11.76], [0.996, 9.025, 6.675], [6.873, 2.935, 13.055], [5.669, 6.847, 7.683], [3.729, 0.395, 7.73], [1.188, 6.043, 6.356], [9.689, 3.949, 6.124], [8.187, 8.52, 12.103], [1.598, 8.387, 12.691], [6.262, 9.212, 14.573], [8.691, 1.153, 9.558], [1.135, 7.446, 10.318], [2.018, 4.438, 10.972], [6.398, 7.084, 9.108], [7.74, 6.686, 13.978], [4.211, 2.24, 12.995], [4.348, 5.362, 15.376], [0.59, 4.53, 10.043], [8.944, 10.219, 10.246], [5.352, 5.665, 16.639], [1.902, 3.06, 11.862], [3.985, 4.706, 6.477], [1.469, 3.814, 18.518], [2.582, 2.194, 13.103], [5.349, 4.508, 5.552], [6.988, 3.467, 7.385], [8.574, 2.291, 10.732], [2.172, 0.581, 12.879], [10.188, 5.199, 8.79], [9.614, 4.097, 7.752], [10.19, 10.221, 12.518], [8.946, 6.193, 9.075], [3.477, 3.138, 6.716], [2.01, 5.749, 11.971], [4.702, 2.614, 8.797], [5.298, 3.477, 13.065], [8.406, 6.961, 12.603], [5.106, 3.642, 10.187], [4.295, 1.884, 7.413], [7.234, 2.06, 11.732], [2.595, 9.152, 6.368], [4.532, 5.652, 7.728], [8.241, 4.316, 5.419], [0.747, 9.041, 8.286], [3.353, 4.224, 10.057], [1.018, 7.035, 11.903], [7.658, 6.166, 11.351], [10.04, 6.721, 12.395], [8.18, 1.117, 6.381], [0.695, 7.567, 6.009], [9.844, 1.242, 8.39], [0.072, 10.287, 6.187], [0.232, 5.026, 5.538], [1.621, 9.957, 10.609], [2.716, 5.594, 5.952], [6.854, 4.629, 6.234], [5.634, 1.477, 6.601], [7.288, 1.22, 8.792], [6.417, 4.613, 9.638], [9.772, 1.103, 6.739], [8.707, 9.985, 11.847], [5.046, 8.304, 7.18], [3.22, 8.6, 8.91], [5.916, 2.268, 10.826], [7.382, 5.93, 9.795], [6.85, 6.189, 6.744], [1.697, 8.726, 9.542], [0.929, 5.877, 7.967], [10.278, 2.436, 5.941], [1.263, 9.942, 12.221], [7.044, 1.832, 7.296], [6.959, 2.047, 20.42], [3.081, 3.818, 22.182], [5.525, 2.06, 19.031], [1.832, 7.31, 23.769], [5.935, 5.565, 24.193], [4.42, 8.983, 16.648], [2.832, 10.815, 20.072], [0.685, 5.561, 24.195], [1.832, 3.813, 23.769], [4.209, 2.059, 20.578], [8.33, 3.812, 22.183], [2.141, 2.632, 14.538], [9.451, 3.848, 18.572], [9.744, 9.06, 22.665], [7.082, 3.813, 23.769], [4.248, 9.136, 20.432], [2.795, 3.803, 20.068], [0.688, 9.061, 24.189], [4.494, 9.065, 22.664], [5.609, 10.814, 22.379], [4.252, 5.456, 20.487], [5.347, 5.355, 18.688], [4.172, 3.675, 18.549], [0.687, 2.063, 24.192], [8.329, 7.316, 22.182], [9.458, 2.056, 20.429], [1.56, 7.465, 18.476], [5.402, 9.185, 18.588], [3.128, 5.566, 24.141], [8.213, 7.338, 20.092], [0.358, 7.309, 22.379], [4.204, 10.951, 18.557], [4.439, 6.823, 14.631], [1.714, 9.063, 20.449], [8.086, 10.81, 19.999], [9.477, 9.106, 20.569], [0.36, 3.813, 22.378], [3.079, 10.812, 22.181], [9.467, 10.733, 18.526], [9.745, 5.561, 22.666], [1.748, 5.619, 20.233], [7.0, 5.769, 19.786], [0.262, 2.082, 18.728], [1.466, 10.707, 18.462], [8.379, 2.066, 24.14], [1.831, 10.811, 23.766], [0.321, 9.071, 19.028], [1.688, 2.029, 20.242], [4.493, 7.261, 18.722], [9.745, 2.063, 22.665], [5.937, 2.063, 24.194], [7.081, 7.314, 23.768], [8.12, 3.828, 20.012], [3.129, 9.063, 24.139], [2.933, 7.326, 20.047], [3.129, 2.065, 24.134], [9.525, 7.39, 18.592], [8.376, 5.564, 24.137], [4.494, 5.564, 22.666], [9.464, 5.56, 20.517], [8.38, 9.064, 24.141], [8.329, 10.814, 22.183], [0.298, 5.58, 18.758], [5.608, 3.813, 22.38], [3.08, 7.313, 22.182], [5.938, 9.066, 24.192], [6.688, 3.675, 18.472], [0.356, 10.812, 22.379], [6.985, 8.95, 19.952], [4.497, 2.063, 22.663], [7.083, 10.813, 23.77], [5.608, 7.315, 22.378], [1.0, 3.9, 15.753], [2.916, 0.666, 16.178], [5.716, 8.013, 15.732], [0.336, 5.432, 16.737], [1.814, 1.886, 9.314], [8.094, 4.766, 15.891], [8.195, 0.244, 15.98], [2.841, 4.948, 15.694], [6.794, 8.156, 17.281], [5.115, 7.5, 12.132], [7.589, 0.565, 12.31], [10.412, 4.155, 14.415], [1.823, 7.541, 15.733], [6.695, 10.963, 18.408], [0.318, 2.335, 16.652], [5.126, 4.242, 14.456]]}, "run_times": ["melt and quench of 2 cells with the learned potential PET-MAD, 64 runs (160 atoms): 2,134 to 6,205 s each on 4 vCPUs (AMD EPYC, Intel Xeon).", "r²SCAN relaxation, 126 runs (160 atoms): 122 to 906 s each on 16 vCPUs (AMD EPYC, Intel Xeon).", "HSE06 single point, 4 runs (160 atoms): 405 to 897 s each on 16 vCPUs (AMD EPYC, Intel Xeon)."]}